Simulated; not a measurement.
{"formula": "TlInGe2Br8", "space_group": "P-1", "property": "relaxed structure and formation energy", "method": {"name": "r²SCAN+rVV10", "program": "our DFT code", "known_error": "On layered crystals in our tests, it missed measured formation enthalpies by 0.08 eV per atom and volumes by 1.9% on average. Its competing phases and elements may have used any of our builds. Put on one zero, their energies agreed within 0.13 meV per atom in nine of ten, but about one magnetic run in fifty ended in another state."}, "notes": ["The values with spin–orbit coupling rest on a further run, with no atom moved. All the others leave it out. In our tests on six compounds, our DFT code and VASP differed by 0.01 eV per atom on average in the coupling's effect on the formation energy.", "The hull is built from a list of measured and predicted phases of these elements, in the same method. Most of those were relaxed by a learned potential and then loosely by DFT, which in a few left the potential's cell as it was.", "Without spin–orbit coupling, which lowers free atoms of Tl, Pb, Bi and Po, the cohesive energy is too high.", "A label such as Br1 counts that element's sites, in the structure's order.", "Our list of phases has no other structure of this formula, so none was compared.", "Without spin–orbit coupling, the gap in r²SCAN+rVV10 of a halide of Tl or Pb is typically about 10% too narrow."], "structure": {"cell": {"a": 6.231, "b": 7.52, "c": 8.388, "alpha": 91.72, "beta": 103.1, "gamma": 96.96}, "sites": [["Tl", "1a", 0, 0, 0], ["In", "1b", 0, 0, 0.5], ["Ge", "2i", 0.4693, 0.6278, 0.2498], ["Br", "2i", 0.1378, 0.7053, 0.3715], ["Br", "2i", 0.2241, 0.2241, 0.3507], ["Br", "2i", 0.2575, 0.6226, 0.9667], ["Br", "2i", 0.3649, 0.0429, 0.7644]], "relaxed_in": "r²SCAN+rVV10", "before_relaxation": {"source": "a calculated one from the Alexandria database", "space_group": "P-1", "cell": {"a": 6.523, "b": 7.934, "c": 9.099, "alpha": 98.48, "beta": 96.08, "gamma": 95.56}, "sites": [["Tl", "1a", 0, 0, 0], ["In", "1b", 0, 0, 0.5], ["Ge", "2i", 0.4645, 0.6257, 0.2363], ["Br", "2i", 0.1743, 0.6998, 0.3999], ["Br", "2i", 0.2068, 0.187, 0.3426], ["Br", "2i", 0.2759, 0.6527, 0.9918], ["Br", "2i", 0.3257, 0.0742, 0.7425]]}}, "values": {"formation_energy_eV_per_atom": -0.734, "energy_above_hull_meV_per_atom": 55, "cohesive_energy_eV_per_atom": 2.82, "band_gap_eV": 2.37, "gap_is_direct": false, "least_direct_gap_eV": 2.44, "density_g_per_cm3": 4.83, "volume_Å3_per_atom": 31.61, "magnetic_order": "none", "formation_energy_with_spin_orbit_eV_per_atom": -0.717, "band_gap_with_spin_orbit_eV": 2.33, "least_direct_gap_with_spin_orbit_eV": 2.4, "dimensions_of_bonding": 2, "is_polar": false, "nearest_neighbours_Å": {"Ge–Br": 2.44, "In–Br": 2.59, "Tl–Br": 3.27}, "neighbours": {"Tl": "8 Br (6 at 3.27 to 3.46 and 2 at 3.88 Å) [2 more Br at 4.06 Å]", "In": "6 Br (2 at 2.59, 2 at 2.75 and 2 at 2.77 Å) [InBr₆ octahedron, angles 87 to 93°]", "Ge": "3 Br (1 at 2.44, 1 at 2.58 and 1 at 2.62 Å) [GeBr₃ trigonal pyramid]", "Br1": "1 Ge at 2.62 Å, 1 In at 2.75 Å (Ge–Br–In 139°) and 1 Tl at 3.88 Å", "Br2": "1 In at 2.59 Å and 1 Tl at 3.27 Å (In–Br–Tl 91°)", "Br3": "1 Ge at 2.44 Å and 1 Tl at 3.46 Å (Ge–Br–Tl 98°)", "Br4": "1 Ge at 2.58 Å, 1 In at 2.77 Å (Ge–Br–In 102°) and 1 Tl at 3.33 Å"}, "lowest_mixture_of_other_formulas": [{"formula": "TlGeBr3", "space_group": "P2_12_12_1", "share_of_atoms": 0.417, "formation_energy_eV_per_atom": -0.75, "structure_is_by_analogy": true}, {"formula": "InBr3", "space_group": "C2/m", "share_of_atoms": 0.333, "formation_energy_eV_per_atom": -1.007, "structure_is_from": "the Materials Project"}, {"formula": "GeBr2", "space_group": "P2_1/c", "share_of_atoms": 0.25, "formation_energy_eV_per_atom": -0.563, "structure_is_from": "the Materials Project"}], "energy_above_that_mixture_meV_per_atom": 55}, "notes_on_the_results": {"notes": ["DFT reaches this structure both by itself and after a learned potential has taken the relaxation's first steps. No distortion of lower symmetry was looked for, except any that an order of spins or orbitals brings, so the crystal may be unstable against one.", "Through its 8 Br, Tl shares faces with 2 In, edges with 2 Ge, and corners with 2 Ge. Through its 6 Br, In shares faces with 2 Tl, and corners with 4 Ge. Through its 3 Br, Ge shares an edge with 1 Tl, and corners with 1 Tl and 2 In.", "The strongest bonds, judged by their lengths, form layers, and the shortest contact between those is Ge–Br at 3.42 Å.", "The formation energy is relative to hcp Tl, fcc In, diamond Ge and solid Br₂.", "No moments survive from a start with parallel spins.", "The band gap is indirect, from a point near k = (0.06, −0.2, 0.25) to the zone-boundary point k = (0, 0, 0.5). At their nearest, the two edges' k-points lie 0.25 Å⁻¹ apart. The least direct gap lies at a point near k = (0.02, 0.04, −0.33). Here k is in the reciprocal axes of the conventional cell."]}, "run_times": {"relaxation_and_ground_state": ["The learned potential PET-MAD, first guess at the structure, which DFT may not use (12 atoms): 15 s on 4 vCPUs (AMD EPYC).", "Our DFT code, r²SCAN+rVV10 single point, 2 runs (12 atoms, 24 k-points, spin-polarised): 8 to 10 s each on 16 vCPUs (Intel Xeon).", "Our DFT code, r²SCAN+rVV10 single point (12 atoms, 24 k-points): 17 s on 4 vCPUs (Intel Xeon).", "Our DFT code, r²SCAN+rVV10 relaxation, 4 runs (12 atoms): from 11 s (112 k-points, 2 steps) to 23 s (18 k-points, 8 steps) on 16 vCPUs (Intel Xeon), summing to 68 s.", "Our DFT code, r²SCAN+rVV10 single point with band energies, 3 runs (12 atoms, 24 k-points): from 8 s (bands at 45 k-points) to 9 s (bands at 52 k-points) on 16 vCPUs (Intel Xeon), summing to 26 s.", "Our DFT code, r²SCAN+rVV10 single point with band energies (12 atoms, 24 k-points, bands at 15 k-points): 20 s on 4 vCPUs (Intel Xeon).", "Our DFT code, r²SCAN+rVV10+SOC single point with band energies (12 atoms, 24 k-points, bands at 15 k-points): 28 s on 16 vCPUs (Intel Xeon).", "Together these used 41 vCPU-minutes."]}}